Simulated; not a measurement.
{"material": "amorphous Al₀.₉Ti₀.₁O₁.₅₅ on monolayer WS₂", "family": "amorphous insulators on monolayer channels", "design": {"channel": "WS2", "host": "Al", "guest": "Ti", "share": 0.1, "nitrogen": 0}, "what": "one periodic stack of amorphous Al₀.₉Ti₀.₁O₁.₅₅ and monolayer WS₂, with two interfaces", "formula": "Al46Ti5W12H8O83S24", "method": "A stack is periodic, with one perfect trigonal prismatic sheet of 12 formula units between the two faces of a film of the insulator. The film was melted and quenched alone by the learned potential PET-MAD, with every mass set to 25 u, and four hydrogens on each face, which extra anions balance (two H₂O in an oxide). Restraints kept it within 21 Å, the anions apart, and each hydrogen on an anion near its face. That potential, with D3's dispersion, laid the sheet on the film and set the stack's height. Then r²SCAN+rVV10 relaxed its atoms for up to about eight steps at Γ, and r²SCAN at one other k-point lined up the sheet and the film's middle by the potentials at their atoms. The insulator's edges are medians over 6 cells of the glass alone, which PET-MAD quenched and r²SCAN relaxed. They are from PBE0 with 1/ε∞ of exact exchange, in one snapshot of PET-MAD's zero-point and 300 K vibrations. The sheet is cut from the 2H crystal, as r²SCAN+rVV10 relaxes that. Its edges are the free sheet's in HSE06, each moved as spin–orbit coupling moves r²SCAN's. The code is our DFT code, but for the crystal, the spin–orbit shifts and the glass's ε∞, which are VASP's.", "check_against_measurements": {"summary": "This method failed its check, against 20 barriers for holes by photoemission on MoS₂ and WS₂ of one or more layers. A change of insulator was 1.31 eV off (root mean square), where 0.5 was allowed and predicting no change gives 1.28. The values were 1.0 eV off, and the worst, one each of TiO₂ and ZnO, 2.5 eV. Three changes of channel on silica were 0.95 eV off, against 0.57. Six conduction edges by internal photoemission were from 0.4 eV too low to 1.4 eV too high. These figures are from before hydrogen was tethered to the anions in the melt. The channel's gap, which the barrier for electrons subtracts, is unchecked, as are the density, the permittivity and the bonds.", "properties": {}}, "caveats": ["The barriers rest on the dipoles of the film's faces, which the potential and the assumed amount of hydrogen set, and the standard errors leave that out. The potential feels no long-range field, and nothing keeps a film unpolarised. So a stack's barriers are for the film's middle, between faces whose own can differ by 2 eV. An insulator that is grown on a sheet may meet it quite differently, and its screening of the sheet's gap isn't included.", "A stack has a gap if r²SCAN gives it over 0.3 eV at its one k-point. The others are averaged in, and the mean is unsound if they are the majority.", "By our own rule, a cell is partly crystallised if its cations' strongest Bragg peak is over half a perfect crystal's. Glassy ones have 0.15 to 0.4 of it, and some lie between.", "The hybrid's gaps of these glasses can miss those of real films by about 2 eV either way. Silica's is 9.9 eV against a measured 8.9 (Afanas'ev and Stesmans, 2000).", "The quick quench leaves defects in some films, such as molecules of water, or silicon with under four anions."], "against_photoemission": "This very pair wasn't compared. In the check's Al₂O₃ on monolayer WS₂, the barrier for holes is 0.32 eV above one group's measured value. This design may miss by another amount.", "this_stack": {"electron_barrier_ev": 1.604, "hole_barrier_ev": 3.277, "r2scan_gap_at_one_k_point_ev": 1.979}, "mean_of_all_stacks": {"electron_barrier_ev": 1.7, "hole_barrier_ev": 3.183, "percent_with_a_gap": 100.0}, "partly_crystallised": false, "strongest_bragg_peak_of_the_cations": 0.264, "closest_pair_across_without_hydrogen": {"atoms": "S–O", "angstrom": 3.0}, "hydrogens_on_no_anion": 0, "oxygens_with_two_or_more_hydrogens": 0, "quench_ps": 13.8, "structure_from_learned_potential": {"lattice_angstrom": [[10.97, 0.0, 0.0], [-5.485, 9.5, 0.0], [0.0, 0.0, 27.203]], "sites_fractional": [["W", 0.1696, 0.6735, 0.0574], ["S", 0.8383, 0.3411, 0.9993], ["S", 0.8362, 0.3405, 0.1144], ["W", 0.3362, 0.0067, 0.0575], ["S", 0.0033, 0.674, 0.9999], ["S", 0.0026, 0.6731, 0.1148], ["W", 0.17, 0.1734, 0.058], ["S", 0.837, 0.8402, 0.0002], ["S", 0.8361, 0.8403, 0.1148], ["W", 0.3364, 0.507, 0.0573], ["S", 0.0037, 0.173, 0.001], ["S", 0.0025, 0.1737, 0.115], ["W", 0.5021, 0.84, 0.0569], ["S", 0.17, 0.5064, 0.9999], ["S", 0.17, 0.5071, 0.1147], ["W", 0.503, 0.3404, 0.0571], ["S", 0.1691, 0.0069, 0.0004], ["S", 0.1694, 0.0065, 0.1153], ["W", 0.6699, 0.6736, 0.0574], ["S", 0.3352, 0.3397, 0.0001], ["S", 0.337, 0.3415, 0.1147], ["W", 0.8371, 0.0067, 0.0573], ["S", 0.5034, 0.6736, 0.0], ["S", 0.5032, 0.6744, 0.1145], ["W", 0.6699, 0.1759, 0.0564], ["S", 0.336, 0.8401, 0.9998], ["S", 0.3368, 0.8403, 0.1147], ["W", 0.8365, 0.5068, 0.0571], ["S", 0.5018, 0.1735, 0.9994], ["S", 0.5036, 0.1742, 0.1143], ["W", 0.0032, 0.8397, 0.0578], ["S", 0.6697, 0.5073, 0.9997], ["S", 0.6699, 0.5074, 0.1145], ["W", 0.0031, 0.3405, 0.0574], ["S", 0.6705, 0.0071, 0.9996], ["S", 0.6698, 0.0094, 0.1125], ["O", 0.9157, 0.2832, 0.8055], ["O", 0.5474, 0.6393, 0.2571], ["Al", 0.0268, 0.2389, 0.8362], ["Al", 0.7952, 0.8422, 0.6159], ["O", 0.7984, 0.0481, 0.469], ["O", 0.9581, 0.1889, 0.6362], ["O", 0.7654, 0.8735, 0.3061], ["O", 0.9656, 0.6707, 0.5032], ["O", 0.6185, 0.7952, 0.7452], ["Al", 0.699, 0.6885, 0.2988], ["O", 0.9508, 0.9299, 0.6522], ["O", 0.5729, 0.4763, 0.5152], ["O", 0.7407, 0.2419, 0.4203], ["Ti", 0.8022, 0.9456, 0.7664], ["Al", 0.8685, 0.5343, 0.338], ["O", 0.8814, 0.8165, 0.7523], ["O", 0.0941, 0.966, 0.5153], ["Al", 0.3935, 0.2407, 0.6139], ["O", 0.8641, 0.5256, 0.7798], ["O", 0.4317, 0.1265, 0.6544], ["O", 0.8278, 0.6462, 0.2887], ["O", 0.6342, 0.5276, 0.743], ["O", 0.389, 0.4936, 0.7793], ["O", 0.4913, 0.8215, 0.304], ["O", 0.6323, 0.0355, 0.6987], ["Al", 0.1604, 0.6214, 0.3449], ["O", 0.1885, 0.4303, 0.6597], ["O", 0.2413, 0.7957, 0.5355], ["O", 0.5717, 0.6873, 0.5507], ["Al", 0.9088, 0.5095, 0.5253], ["O", 0.3433, 0.6493, 0.5949], ["Al", 0.4736, 0.9069, 0.358], ["Al", 0.2777, 0.8333, 0.7142], ["O", 0.9836, 0.312, 0.4579], ["O", 0.8023, 0.6297, 0.3828], ["O", 0.2854, 0.7992, 0.3664], ["O", 0.0725, 0.8457, 0.4291], ["Ti", 0.2414, 0.949, 0.3911], ["Ti", 0.4799, 0.5712, 0.4864], ["O", 0.2658, 0.5541, 0.3268], ["O", 0.6555, 0.2601, 0.7646], ["Al", 0.7544, 0.1932, 0.4833], ["O", 0.4072, 0.8561, 0.6688], ["Al", 0.1213, 0.8254, 0.4909], ["O", 0.8139, 0.2035, 0.548], ["Al", 0.3579, 0.5272, 0.635], ["Al", 0.617, 0.2468, 0.3785], ["Al", 0.8205, 0.1799, 0.677], ["O", 0.3039, 0.9305, 0.4579], ["O", 0.1506, 0.197, 0.4505], ["O", 0.6271, 0.9214, 0.3881], ["Al", 0.665, 0.8777, 0.4471], ["O", 0.2497, 0.1353, 0.5742], ["Al", 0.6069, 0.548, 0.3995], ["O", 0.3957, 0.9921, 0.7488], ["Al", 0.6033, 0.5532, 0.575], ["Al", 0.1187, 0.2446, 0.6721], ["Al", 0.969, 0.1271, 0.4343], ["Al", 0.8567, 0.3687, 0.7677], ["O", 0.6429, 0.8516, 0.6307], ["O", 0.5598, 0.1221, 0.4955], ["O", 0.8572, 0.0599, 0.7196], ["Al", 0.5775, 0.074, 0.7564], ["Al", 0.267, 0.3093, 0.7667], ["O", 0.562, 0.6034, 0.3432], ["Al", 0.5265, 0.0374, 0.6401], ["Al", 0.5248, 0.6049, 0.7405], ["O", 0.4653, 0.6309, 0.6835], ["O", 0.0765, 0.6018, 0.6289], ["O", 0.9195, 0.3602, 0.7051], ["Al", 0.5521, 0.2944, 0.5082], ["Al", 0.0892, 0.5151, 0.683], ["O", 0.5019, 0.9507, 0.5778], ["O", 0.7598, 0.6651, 0.6082], ["Ti", 0.4278, 0.9349, 0.5066], ["Al", 0.0159, 0.7715, 0.2847], ["O", 0.3755, 0.2283, 0.4864], ["Al", 0.3206, 0.1067, 0.7053], ["O", 0.6334, 0.7007, 0.4435], ["O", 0.0405, 0.6312, 0.3034], ["O", 0.933, 0.0452, 0.8219], ["O", 0.4839, 0.0691, 0.3651], ["O", 0.2521, 0.1982, 0.663], ["Al", 0.9161, 0.3284, 0.3984], ["O", 0.2118, 0.2922, 0.8289], ["Al", 0.515, 0.7953, 0.5791], ["O", 0.6409, 0.883, 0.2116], ["Al", 0.3904, 0.4313, 0.8446], ["Ti", 0.0706, 0.9682, 0.5837], ["O", 0.9282, 0.1806, 0.3758], ["Al", 0.9947, 0.8528, 0.6989], ["O", 0.176, 0.925, 0.7046], ["Al", 0.1996, 0.1587, 0.5103], ["O", 0.9109, 0.6673, 0.687], ["O", 0.7379, 0.0829, 0.3035], ["Al", 0.3535, 0.2745, 0.425], ["O", 0.0621, 0.8711, 0.3401], ["O", 0.4249, 0.4641, 0.4283], ["Al", 0.4369, 0.6358, 0.3105], ["Al", 0.653, 0.9201, 0.2723], ["O", 0.5167, 0.3839, 0.8352], ["O", 0.0477, 0.8045, 0.5978], ["Al", 0.7991, 0.005, 0.3555], ["O", 0.2806, 0.1239, 0.3865], ["Al", 0.9279, 0.1489, 0.5715], ["O", 0.5494, 0.2744, 0.5747], ["O", 0.4463, 0.4368, 0.6112], ["O", 0.7473, 0.353, 0.3347], ["O", 0.0908, 0.2367, 0.5391], ["O", 0.0027, 0.5041, 0.3797], ["Al", 0.5615, 0.3556, 0.7776], ["Al", 0.1842, 0.6456, 0.5747], ["Al", 0.8213, 0.6254, 0.7447], ["O", 0.1157, 0.2394, 0.7349], ["O", 0.8822, 0.9421, 0.4011], ["O", 0.387, 0.5248, 0.8939], ["Al", 0.5491, 0.828, 0.6877], ["O", 0.8342, 0.4768, 0.5872], ["O", 0.0656, 0.4967, 0.5363], ["O", 0.3864, 0.2473, 0.7495], ["O", 0.704, 0.1931, 0.6326], ["Al", 0.9209, 0.6339, 0.6228], ["Al", 0.1169, 0.3878, 0.5038], ["O", 0.0119, 0.2487, 0.899], ["O", 0.7485, 0.3601, 0.506], ["O", 0.1792, 0.6546, 0.7237], ["O", 0.5135, 0.8384, 0.4871], ["Al", 0.9359, 0.815, 0.3898], ["O", 0.6805, 0.0284, 0.7967], ["O", 0.2996, 0.5018, 0.5026], ["O", 0.8909, 0.9699, 0.5694], ["O", 0.0704, 0.8478, 0.2285], ["Al", 0.7248, 0.2906, 0.579], ["O", 0.5511, 0.3528, 0.4038], ["H", 0.1252, 0.9464, 0.2219], ["H", 0.7425, 0.1738, 0.305], ["H", 0.6582, 0.9446, 0.1839], ["H", 0.5571, 0.6896, 0.2264], ["H", 0.4665, 0.5692, 0.9155], ["H", 0.757, 0.1193, 0.8101], ["H", 0.0993, 0.3039, 0.9161], ["H", 0.9478, 0.9935, 0.8475]]}, "structure_after_r2scan": {"lattice_angstrom": [[10.97, 0.0, 0.0], [-5.485, 9.5, 0.0], [0.0, 0.0, 27.203]], "sites_fractional": [["W", 0.2153, 0.6738, 0.0558], ["S", 0.8832, 0.3417, 0.9977], ["S", 0.8817, 0.3406, 0.1133], ["W", 0.3823, 0.007, 0.0558], ["S", 0.0489, 0.6742, 0.9982], ["S", 0.0488, 0.6736, 0.1137], ["W", 0.2159, 0.1738, 0.0565], ["S", 0.8827, 0.8402, 0.9981], ["S", 0.8819, 0.8404, 0.1137], ["W", 0.3817, 0.5068, 0.0558], ["S", 0.0505, 0.1735, 0.9988], ["S", 0.0485, 0.1734, 0.1139], ["W", 0.5483, 0.8405, 0.0553], ["S", 0.2148, 0.5066, 0.9982], ["S", 0.2152, 0.5071, 0.1135], ["W", 0.5487, 0.3407, 0.0558], ["S", 0.2153, 0.0074, 0.9985], ["S", 0.2159, 0.0066, 0.1139], ["W", 0.7157, 0.6739, 0.0558], ["S", 0.3815, 0.34, 0.9983], ["S", 0.3828, 0.3413, 0.1138], ["W", 0.8833, 0.0071, 0.0556], ["S", 0.5488, 0.6734, 0.9981], ["S", 0.5486, 0.6741, 0.1132], ["W", 0.7158, 0.1755, 0.055], ["S", 0.3815, 0.8402, 0.9978], ["S", 0.3825, 0.8404, 0.1134], ["W", 0.8824, 0.5074, 0.0558], ["S", 0.548, 0.1742, 0.9978], ["S", 0.5494, 0.1741, 0.1132], ["W", 0.0487, 0.8402, 0.0561], ["S", 0.7154, 0.5071, 0.9981], ["S", 0.7156, 0.5074, 0.1135], ["W", 0.0485, 0.3401, 0.0559], ["S", 0.7163, 0.0078, 0.9976], ["S", 0.7166, 0.0094, 0.1116], ["O", 0.9035, 0.2829, 0.805], ["O", 0.5341, 0.6385, 0.2588], ["Al", 0.0158, 0.2406, 0.8361], ["Al", 0.7811, 0.8407, 0.615], ["O", 0.7868, 0.0458, 0.4705], ["O", 0.9472, 0.1891, 0.6362], ["O", 0.7498, 0.8717, 0.3075], ["O", 0.9523, 0.671, 0.504], ["O", 0.6084, 0.7962, 0.7426], ["Al", 0.6865, 0.6874, 0.3], ["O", 0.9362, 0.927, 0.6517], ["O", 0.5647, 0.4732, 0.5147], ["O", 0.7298, 0.2391, 0.4201], ["Ti", 0.7895, 0.9468, 0.766], ["Al", 0.855, 0.5319, 0.3385], ["O", 0.8696, 0.8164, 0.7524], ["O", 0.0814, 0.9653, 0.516], ["Al", 0.3823, 0.2403, 0.614], ["O", 0.853, 0.5265, 0.7803], ["O", 0.4218, 0.1293, 0.655], ["O", 0.8161, 0.6464, 0.2901], ["O", 0.6229, 0.5271, 0.7419], ["O", 0.3786, 0.497, 0.7774], ["O", 0.4775, 0.8182, 0.3071], ["O", 0.6215, 0.0359, 0.6985], ["Al", 0.1472, 0.6184, 0.3463], ["O", 0.1789, 0.433, 0.6575], ["O", 0.2283, 0.7975, 0.536], ["O", 0.5606, 0.68, 0.5506], ["Al", 0.8972, 0.5097, 0.5255], ["O", 0.3351, 0.6536, 0.5924], ["Al", 0.4601, 0.9043, 0.3605], ["Al", 0.2662, 0.8341, 0.7144], ["O", 0.9685, 0.3098, 0.46], ["O", 0.7895, 0.6276, 0.3845], ["O", 0.272, 0.7958, 0.3688], ["O", 0.0617, 0.8437, 0.4301], ["Ti", 0.2291, 0.9479, 0.3918], ["Ti", 0.4671, 0.5641, 0.4877], ["O", 0.2519, 0.5504, 0.328], ["O", 0.6437, 0.2607, 0.7643], ["Al", 0.7471, 0.195, 0.4836], ["O", 0.3949, 0.8571, 0.6688], ["Al", 0.1087, 0.825, 0.492], ["O", 0.8011, 0.2013, 0.5487], ["Al", 0.3487, 0.5302, 0.6322], ["Al", 0.6054, 0.2449, 0.3791], ["Al", 0.81, 0.1813, 0.6771], ["O", 0.2945, 0.9323, 0.459], ["O", 0.1369, 0.1933, 0.4512], ["O", 0.6114, 0.9176, 0.3919], ["Al", 0.6506, 0.8749, 0.451], ["O", 0.2385, 0.1337, 0.5743], ["Al", 0.5949, 0.5449, 0.4007], ["O", 0.3842, 0.9925, 0.7488], ["Al", 0.595, 0.549, 0.5751], ["Al", 0.1098, 0.2483, 0.6713], ["Al", 0.9557, 0.1197, 0.4354], ["Al", 0.8456, 0.3699, 0.7679], ["O", 0.63, 0.8543, 0.6273], ["O", 0.5497, 0.1233, 0.4947], ["O", 0.8473, 0.0609, 0.7193], ["Al", 0.5657, 0.0742, 0.756], ["Al", 0.2557, 0.3125, 0.7664], ["O", 0.5499, 0.6008, 0.3445], ["Al", 0.515, 0.0388, 0.6406], ["Al", 0.5147, 0.6058, 0.7384], ["O", 0.4562, 0.6313, 0.681], ["O", 0.0657, 0.6019, 0.6291], ["O", 0.909, 0.3617, 0.705], ["Al", 0.5418, 0.2932, 0.5074], ["Al", 0.0797, 0.516, 0.6832], ["O", 0.4866, 0.9548, 0.5787], ["O", 0.7498, 0.6648, 0.6084], ["Ti", 0.4154, 0.9408, 0.5095], ["Al", 0.0042, 0.7709, 0.2863], ["O", 0.363, 0.2259, 0.4872], ["Al", 0.3088, 0.1076, 0.7054], ["O", 0.617, 0.6982, 0.4454], ["O", 0.0282, 0.6303, 0.3051], ["O", 0.9264, 0.0479, 0.8201], ["O", 0.4706, 0.0667, 0.3665], ["O", 0.2399, 0.1979, 0.6627], ["Al", 0.9064, 0.3253, 0.3999], ["O", 0.2024, 0.2986, 0.8289], ["Al", 0.506, 0.7992, 0.572], ["O", 0.6135, 0.8875, 0.2131], ["Al", 0.3819, 0.4397, 0.8433], ["Ti", 0.0585, 0.9676, 0.5847], ["O", 0.9161, 0.1765, 0.3775], ["Al", 0.9823, 0.8536, 0.6991], ["O", 0.164, 0.9262, 0.7045], ["Al", 0.1873, 0.1575, 0.511], ["O", 0.9001, 0.668, 0.6873], ["O", 0.7203, 0.0789, 0.3067], ["Al", 0.3414, 0.2714, 0.4258], ["O", 0.05, 0.8697, 0.3419], ["O", 0.4127, 0.4609, 0.4285], ["Al", 0.4235, 0.6327, 0.3124], ["Al", 0.6364, 0.9185, 0.2739], ["O", 0.5059, 0.3889, 0.8342], ["O", 0.0392, 0.8053, 0.5985], ["Al", 0.7837, 0.0013, 0.3576], ["O", 0.2681, 0.1228, 0.3868], ["Al", 0.9152, 0.1468, 0.572], ["O", 0.5379, 0.2728, 0.5743], ["O", 0.4348, 0.4348, 0.6102], ["O", 0.7309, 0.3525, 0.3346], ["O", 0.0787, 0.2357, 0.5401], ["O", 0.9893, 0.4997, 0.3807], ["Al", 0.5494, 0.356, 0.7772], ["Al", 0.1741, 0.6479, 0.5753], ["Al", 0.8102, 0.626, 0.7451], ["O", 0.1056, 0.246, 0.7341], ["O", 0.869, 0.9381, 0.4026], ["O", 0.385, 0.5471, 0.8888], ["Al", 0.537, 0.8274, 0.6851], ["O", 0.8224, 0.4771, 0.5874], ["O", 0.0554, 0.4992, 0.5367], ["O", 0.3735, 0.2477, 0.7496], ["O", 0.6932, 0.1949, 0.633], ["Al", 0.9103, 0.6341, 0.6233], ["Al", 0.1035, 0.3866, 0.5054], ["O", 0.9976, 0.251, 0.8985], ["O", 0.7393, 0.3591, 0.506], ["O", 0.1691, 0.6551, 0.7239], ["O", 0.5081, 0.841, 0.4967], ["Al", 0.9239, 0.8121, 0.3913], ["O", 0.6673, 0.0266, 0.7961], ["O", 0.2862, 0.496, 0.5028], ["O", 0.8785, 0.9685, 0.5689], ["O", 0.0638, 0.8537, 0.2314], ["Al", 0.7133, 0.2901, 0.5793], ["O", 0.5409, 0.3499, 0.4062], ["H", 0.1247, 0.9527, 0.2274], ["H", 0.7287, 0.1715, 0.3063], ["H", 0.661, 0.9479, 0.1855], ["H", 0.5378, 0.6818, 0.2272], ["H", 0.4557, 0.5873, 0.9139], ["H", 0.7411, 0.1156, 0.8112], ["H", 0.0838, 0.306, 0.9161], ["H", 0.9491, 0.9941, 0.8425]]}, "definitions": "The barrier for holes is the channel's valence edge less the insulator's, and that for electrons is the insulator's conduction edge less the channel's. By our own rule, the glass's valence edge passes over one filled level for every 20 anions, which in oxides usually puts it 0.2 to 0.7 eV under the highest, and with nitrogen can put it further. Its conduction edge passes over up to as many empty levels that are spread over fewer than ten atoms.", "run_times": ["r²SCAN and HSE06 on the channel in our DFT code, 2 runs (3 to 12 atoms): 22 to 28 s each on 16 vCPUs (AMD EPYC, Intel Xeon).", "melt, quench and vibrations of the glass with PET-MAD, 6 runs (125 atoms): 1,057 to 2,979 s each on 4 vCPUs (AMD EPYC, Intel Xeon).", "r²SCAN relaxation of the glass in our DFT code, 6 runs (125 atoms): 115 to 722 s each on 16 vCPUs (AMD EPYC, Intel Xeon).", "levels of the glass in our DFT code, once with HSE06 and twice with dielectric-dependent PBE0, 6 runs (125 atoms): 191 to 329 s each on 16 vCPUs (AMD EPYC).", "melt and quench of the film with PET-MAD, 16 runs (142 atoms): 2,288 to 2,883 s each on 4 vCPUs (AMD EPYC).", "relaxation of the sheet on the film with PET-MAD and D3, 16 runs (178 atoms): 428 to 734 s each on 4 vCPUs (AMD EPYC).", "r²SCAN+rVV10 relaxation of the stack in our DFT code, 16 runs (178 atoms): 55 to 167 s each on 16 vCPUs (AMD EPYC, Intel Xeon)."]}